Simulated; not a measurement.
{"formula": "Ho(OH)S", "space_group": "P2_1/m", "property": "effective masses", "method": {"name": "r²SCAN without spin–orbit coupling or phonons, as the bare bands' conductivity masses, averaged over each edge's carriers at 300 K", "program": "Our DFT code and BoltzTraP2 26.3.1", "known_error": "We have no test with 4f electrons in the core, and in our tests against HSE06 with spin–orbit coupling, r²SCAN's mean masses were 8% off for the electrons of 12 semiconductors and 13% off for the holes of nine, which were mostly too light."}, "notes": ["A carrier's mass is the harmonic mean over directions.", "The distance to the next band is the least at one k-point, among the states within 0.1 eV of the edge.", "Real 4f levels, which are left out, can lie within the gap, and then take the place of a band edge.", "Coordinates of k are in the reciprocal axes of the conventional cell.", "The remaining notes are on the crystal's structure and ground state.", "Ho is calculated as trivalent, with its 4f electrons held in the core, so their moment and levels are left out. Its PAW file is pslibrary's, regenerated with an added f projector that was set by agreement with VASP.", "The gap in r²SCAN is usually too narrow, but the 4f levels that are left out, above all Pr's and Tb's, can really lie inside a wide gap, and make the real one narrower still."], "values": {"electron_mass_mₑ": 1.1, "electron_masses_by_direction_mₑ": {"along b": 0.85, "at 7° from c": 1.1, "at 7° from the normal to the bc plane": 1.4}, "electron_density_of_states_mass_mₑ": 2.1, "effective_density_of_conduction_states_at_300_K_per_cm3": 7.6e+19, "conduction_bottom_at": "near k = (0, 0.33, 0)", "distance_to_the_next_conduction_band_eV": 0.66, "hole_mass_mₑ": 1.0, "hole_masses_by_direction_mₑ": {"along b": 0.52, "at 3° from a": 1.2, "at 3° from the normal to the ab plane": 7.7}, "hole_density_of_states_mass_mₑ": 1.6, "effective_density_of_valence_states_at_300_K_per_cm3": 5.2e+19, "valence_top_at": "zone-boundary point k = (0, 0, 0.5)", "distance_to_the_next_valence_band_eV": 0.09}, "structure": {"cell": {"a": 5.418, "b": 3.892, "c": 6.283, "beta": 113.63}, "sites": [["Ho", "2e", 0.1483, 0.25, 0.2843], ["O", "2e", 0.8203, 0.25, 0.909], ["H", "2e", 0.6348, 0.25, 0.8935], ["S", "2e", 0.6928, 0.25, 0.3674]], "relaxed_in": "r²SCAN", "starting_structure": "a calculated one, made by putting other elements into a structure from the Materials Project or the Crystallography Open Database and relaxing it with the learned potential PET-OMat"}, "ground_state": {"method": "r²SCAN", "program": "our DFT code", "energy_above_hull_meV_per_atom": 3, "magnetic_order_without_4f_moments": "none"}, "run_times": {"this_property": ["Our DFT code, r²SCAN single point with band energies, 2 runs (8 atoms, 72 k-points): 5 s (bands at 1 k-point) and 10 s (bands at 131 k-points) on 4 vCPUs (Intel Xeon).", "Our DFT code, r²SCAN single point with band energies, 4 runs (8 atoms, 72 k-points): from 3 s (bands at 290 k-points) to 19 s (bands at 320 k-points) on 16 vCPUs, summing to 33 s.", "BoltzTraP2, band interpolation and Boltzmann transport (8 atoms, 5 bands, 642 irreducible k-points): 10 s on 4 vCPUs (AMD EPYC).", "Together these used 10 vCPU-minutes."]}}